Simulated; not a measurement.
{"formula": "C32H22F10N2O6", "space_group": "P-1", "property": "electric field gradients and quadrupole couplings", "method": {"name": "r²SCAN+rVV10", "program": "dft", "known_error": "In our tests on 74 crystals, 83 quadrupole couplings of various elements lay typically 10% from the measured ones, and within 25% four times in five, though small ones can be far off."}, "notes": ["The gradients are for atoms at rest. Vzz is the tensor's principal value of largest size. A coupling is the size of eQVzz/h, for the isotope's tabulated quadrupole moment Q (Stone, IAEA, INDC(NDS)-0833, 2021). A site's number counts its element's sites in the structure's order.", "Our tests had no ²H, and no ¹⁴N in a molecule. Where water or a CH₃, NH₃ or NH₄ group turns, a measured coupling is an average, and can be far smaller.", "The remaining notes are on the crystal's structure and ground state.", "In a crystal of molecules, the gap in r²SCAN+rVV10 was typically 35 to 45% narrower than by G₀W₀ in our tests."], "caution": "Some of these results are doubtful; see the notes after them.", "values": {"sites": {"C1": {"Vzz_1e21_V_per_m2": 2.84, "asymmetry": 0.44}, "C2": {"Vzz_1e21_V_per_m2": -3.19, "asymmetry": 0.11}, "C3": {"Vzz_1e21_V_per_m2": 2.13, "asymmetry": 0.33}, "C4": {"Vzz_1e21_V_per_m2": 2.18, "asymmetry": 0.3}, "C5": {"Vzz_1e21_V_per_m2": 3.15, "asymmetry": 0.27}, "C6": {"Vzz_1e21_V_per_m2": 0.68, "asymmetry": 0.34}, "C7": {"Vzz_1e21_V_per_m2": 3.12, "asymmetry": 0.75}, "C8": {"Vzz_1e21_V_per_m2": 3.19, "asymmetry": 0.24}, "C9": {"Vzz_1e21_V_per_m2": 2.29, "asymmetry": 0.22}, "C10": {"Vzz_1e21_V_per_m2": 3.69, "asymmetry": 0.82}, "C11": {"Vzz_1e21_V_per_m2": 0.42, "asymmetry": 0.56}, "C12": {"Vzz_1e21_V_per_m2": 0.78, "asymmetry": 0.31}, "C13": {"Vzz_1e21_V_per_m2": 4.28, "asymmetry": 0.4}, "C14": {"Vzz_1e21_V_per_m2": 3.72, "asymmetry": 0.79}, "C15": {"Vzz_1e21_V_per_m2": 3.86, "asymmetry": 0.74}, "C16": {"Vzz_1e21_V_per_m2": 4.18, "asymmetry": 0.39}, "H1": {"Vzz_1e21_V_per_m2": 2.95, "asymmetry": 0.18, "isotope": "2H", "quadrupole_coupling_size_MHz": 0.204, "highest_NQR_line_MHz": 0.162}, "H2": {"Vzz_1e21_V_per_m2": 2.91, "asymmetry": 0.07, "isotope": "2H", "quadrupole_coupling_size_MHz": 0.201, "highest_NQR_line_MHz": 0.154}, "H3": {"Vzz_1e21_V_per_m2": 2.81, "asymmetry": 0.04, "isotope": "2H", "quadrupole_coupling_size_MHz": 0.194, "highest_NQR_line_MHz": 0.147}, "H4": {"Vzz_1e21_V_per_m2": 2.81, "asymmetry": 0.03, "isotope": "2H", "quadrupole_coupling_size_MHz": 0.194, "highest_NQR_line_MHz": 0.147}, "H5": {"Vzz_1e21_V_per_m2": 2.78, "asymmetry": 0.09, "isotope": "2H", "quadrupole_coupling_size_MHz": 0.192, "highest_NQR_line_MHz": 0.149}, "H6": {"Vzz_1e21_V_per_m2": 3.12, "asymmetry": 0.12, "isotope": "2H", "quadrupole_coupling_size_MHz": 0.216, "highest_NQR_line_MHz": 0.168}, "H7": {"Vzz_1e21_V_per_m2": 2.78, "asymmetry": 0.04, "isotope": "2H", "quadrupole_coupling_size_MHz": 0.192, "highest_NQR_line_MHz": 0.146}, "H8": {"Vzz_1e21_V_per_m2": 2.81, "asymmetry": 0.04, "isotope": "2H", "quadrupole_coupling_size_MHz": 0.194, "highest_NQR_line_MHz": 0.148}, "H9": {"Vzz_1e21_V_per_m2": 2.85, "asymmetry": 0.08, "isotope": "2H", "quadrupole_coupling_size_MHz": 0.197, "highest_NQR_line_MHz": 0.151}, "H10": {"Vzz_1e21_V_per_m2": 2.79, "asymmetry": 0.02, "isotope": "2H", "quadrupole_coupling_size_MHz": 0.193, "highest_NQR_line_MHz": 0.146}, "H11": {"Vzz_1e21_V_per_m2": 2.78, "asymmetry": 0.03, "isotope": "2H", "quadrupole_coupling_size_MHz": 0.192, "highest_NQR_line_MHz": 0.146}, "O1": {"Vzz_1e21_V_per_m2": -14.9, "asymmetry": 0.39, "isotope": "17O", "quadrupole_coupling_size_MHz": 9.25, "highest_NQR_line_MHz": 2.7}, "O2": {"Vzz_1e21_V_per_m2": -14.3, "asymmetry": 0.18, "isotope": "17O", "quadrupole_coupling_size_MHz": 8.84, "highest_NQR_line_MHz": 2.63}, "O3": {"Vzz_1e21_V_per_m2": 13.1, "asymmetry": 0.33, "isotope": "17O", "quadrupole_coupling_size_MHz": 8.08, "highest_NQR_line_MHz": 2.38}, "N": {"Vzz_1e21_V_per_m2": -5.4, "asymmetry": 0.56, "Vzz_axis": "at 89° to the line to its nearest atom, an H", "isotope": "14N", "quadrupole_coupling_size_MHz": 2.67, "highest_NQR_line_MHz": 2.37}, "F1": {"Vzz_1e21_V_per_m2": 28.9, "asymmetry": 0.21}, "F2": {"Vzz_1e21_V_per_m2": 29.1, "asymmetry": 0.12}, "F3": {"Vzz_1e21_V_per_m2": 29.0, "asymmetry": 0.21}, "F4": {"Vzz_1e21_V_per_m2": 28.8, "asymmetry": 0.18}, "F5": {"Vzz_1e21_V_per_m2": 29.1, "asymmetry": 0.14}}}, "structure": {"cell": {"a": 6.754, "b": 8.223, "c": 13.273, "alpha": 91.39, "beta": 106.18, "gamma": 90.93}, "sites": [["C", "2i", 0.0173, 0.0225, 0.058], ["C", "2i", 0.1556, 0.247, 0.1858], ["C", "2i", 0.1639, 0.1621, 0.2767], ["C", "2i", 0.2057, 0.4133, 0.1925], ["C", "2i", 0.2201, 0.2439, 0.374], ["C", "2i", 0.2364, 0.1508, 0.4716], ["C", "2i", 0.2378, 0.4296, 0.8673], ["C", "2i", 0.2594, 0.4963, 0.2893], ["C", "2i", 0.2653, 0.4104, 0.3795], ["C", "2i", 0.2574, 0.5908, 0.71], ["C", "2i", 0.2859, 0.5798, 0.8182], ["C", "2i", 0.3129, 0.6747, 0.296], ["C", "2i", 0.2942, 0.7344, 0.6652], ["C", "2i", 0.3547, 0.7216, 0.8796], ["C", "2i", 0.3646, 0.8714, 0.7282], ["C", "2i", 0.3961, 0.8647, 0.8357], ["H", "2i", 0.1226, 0.2407, 0.0254], ["H", "2i", 0.1276, 0.0334, 0.272], ["H", "2i", 0.1474, 0.0365, 0.4544], ["H", "2i", 0.184, 0.2215, 0.5295], ["H", "2i", 0.1988, 0.4778, 0.1215], ["H", "2i", 0.1786, 0.207, 0.8428], ["H", "2i", 0.2481, 0.7323, 0.2212], ["H", "2i", 0.2567, 0.7367, 0.356], ["H", "2i", 0.3041, 0.4747, 0.4552], ["H", "2i", 0.3969, 0.1208, 0.5085], ["H", "2i", 0.48, 0.6947, 0.317], ["O", "2i", 0.0287, 0.0744, 0.8822], ["O", "2i", 0.207, 0.4294, 0.9535], ["O", "2i", 0.2301, 0.2968, 0.808], ["N", "2i", 0.1005, 0.1719, 0.085], ["F", "2i", 0.1888, 0.4654, 0.6436], ["F", "2i", 0.2607, 0.7415, 0.5616], ["F", "2i", 0.3851, 0.7245, 0.9829], ["F", "2i", 0.4016, 0.0092, 0.6864], ["F", "2i", 0.4688, 0.9965, 0.8954]], "relaxed_in": "r²SCAN+rVV10", "starting_structure": "a measured one from the Crystallography Open Database"}, "ground_state": {"method": "r²SCAN+rVV10", "program": "dft", "energy_above_hull_meV_per_atom": 299, "magnetic_order": "none"}, "notes_on_the_results": {"notes": ["By Löwdin's projections, N's p orbital along the axis of Vzz holds 1.53 electrons, and the two across it 1.25 each on average. These counts move charge from anions to cations, so they compare only between sites with like neighbours, and to about 0.03 electron. In our tests such counts followed large changes of a gradient, but not always those of about 10%.", "Where the asymmetry is near 1, Vzz's sign and axis say little.", "The remaining notes are on the crystal's structure and ground state.", "Its volume ends 6% smaller than in the measured structure from which it began. The calculation leaves out thermal and zero-point expansion."]}, "run_times": {"this_property": ["r²SCAN+rVV10 single point with electric field gradients (72 atoms, 72 k-points): 72 s on 16 vCPUs (Intel Xeon).", "r²SCAN+rVV10 single point (72 atoms, 72 k-points): 1.7 min on 16 vCPUs (Intel Xeon).", "Together these used 46 vCPU-minutes."]}}